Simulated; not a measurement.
{"formula": "Pd2PtAs", "space_group": "Cmcm", "property": "Bader charges", "method": {"name": "r²SCAN, with Bader's analysis of the density", "program": "our DFT code", "known_error": "In our tests on over 100 crystals, our DFT code's and VASP's mean charges of an element differed by 0.01 e in the median, and by about 0.3 e at most, in perchlorates, where our DFT code's match a calculation with all the electrons."}, "notes": ["A Bader charge is not an oxidation state: in a salt it's usually smaller, and in an alloy it also counts how the atoms share the space.", "Our own script averages the atoms' charges, and gives any maximum of the density on a bond between two like atoms of a non-metal or metalloid to those atoms.", "Electrons between the atoms, as in an electride, count as an atom's unless the density has a maximum there.", "The values leave out spin–orbit coupling."], "values": {"mean_charges_e": {"Pd": 0.0, "Pt": -0.28, "As": 0.29}, "mean_basin_volumes_Å3": {"Pd": 15.2, "Pt": 18.7, "As": 13.1}}, "structure": {"cell": {"a": 3.824, "b": 8.394, "c": 7.759}, "sites": [["Pd", "8f", 0, 0.1465, 0.0656], ["Pt", "4c", 0, 0.4572, 0.25], ["As", "4c", 0, 0.7633, 0.25]], "relaxed_in": "r²SCAN", "starting_structure": "a calculated one from the Alexandria database"}, "ground_state": {"method": "r²SCAN", "program": "our DFT code", "energy_above_hull_meV_per_atom": 65, "magnetic_order": "none"}, "run_times": {"this_property": ["Our DFT code, r²SCAN single point with Bader charges (8 atoms, 800 k-points): 65 s on 4 vCPUs (Intel Xeon)."]}}